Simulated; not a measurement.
{"formula": "NaVO3", "space_group": "C2/c", "property": "relaxed structure and ground state", "method": {"name": "r²SCANh", "program": "dft", "in_general": "The crystal is relaxed with density functional theory in a plane-wave PAW code, using r²SCANh, a hybrid of r²SCAN with a tenth of exact exchange, with spin. DFT starts from a learned potential's guess (PET-MAD or PET-OMat) where that lies near the starting structure, and from the starting structure too where the guess goes far. A few collinear magnetic orders are tried wherever a moment survives, and the relaxation keeps the starting symmetry unless such an order lowers it. All this is at 0 K, for perfectly ordered crystals, without zero-point energy, spin–orbit coupling, a Hubbard U or long-range dispersion forces. Here r²SCAN relaxes each crystal first and searches its magnetic orders. r²SCANh then relaxes it again on a coarser k-mesh, and its energy is corrected to the usual mesh by the change that r²SCAN shows between the two. That leaves an error of about 2 meV per atom in an insulator, and up to 20 in a metal. Where both functionals give a crystal no moments and a gap of over 0.15 eV, and r²SCAN shows that the coarser mesh displaces its structure, that is corrected in the same way.", "caveats": ["It was published in Cc, but has C2/c within 0.1 Å."]}, "values": {"volume_Å3_per_atom": 13.77, "density_g_per_cm3": 2.94, "band_gap_eV": 4.59, "least_direct_gap_eV": 4.62, "magnetic_order": "none"}, "structure": {"cell": {"a": 10.591, "b": 9.419, "c": 5.863, "beta": 109.66}, "sites": [["Na", "4e", 0, 0.0883, 0.25], ["Na", "4e", 0, 0.7166, 0.25], ["V", "8f", 0.2075, 0.4104, 0.2321], ["O", "8f", 0.1283, 0.0998, 0.6669], ["O", "8f", 0.1434, 0.2523, 0.1747], ["O", "8f", 0.1476, 0.4976, 0.4485]], "relaxed_in": "r²SCANh", "starting_structure": "a measured one from the Crystallography Open Database", "before_relaxation": {"space_group": "Cc", "cell": {"a": 10.494, "b": 9.434, "c": 5.863, "beta": 108.8}, "sites": [["Na", "4a", 0, 0.088, 0], ["Na", "4a", 0, 0.295, 0.5], ["V", "4a", 0.2076, 0.4102, 0.9887], ["V", "4a", 0.2925, 0.0897, 0.5109], ["O", "4a", 0.127, 0.099, 0.414], ["O", "4a", 0.143, 0.252, 0.933], ["O", "4a", 0.147, 0.494, 0.213], ["O", "4a", 0.352, 0.008, 0.292], ["O", "4a", 0.356, 0.247, 0.574], ["O", "4a", 0.373, 0.399, 0.085]]}}, "measured": ["Measured at an unlisted temperature, in space group Cc: a = 10.494 Å, b = 9.434 Å, c = 5.863 Å and β = 108.80° (Ferroelectrics 9, 49, 1975; COD 1536810). The relaxed volume is 0.2% larger. The relaxed crystal is more symmetric than the measured one: its cell's shape differs by strains of up to 1.1%, and its atoms are displaced by up to 0.11 Å."], "notes_on_the_results": {"notes": ["Relaxed NaVO₃: space group C2/c, 20 atoms in the primitive cell, 13.77 Å³ per atom, 2.94 g/cm³", "The crystal began in space group Cc with 20 atoms in the primitive cell, and ended within 0.03 Å of this higher symmetry.", "Neighbours: Na1 has 6 O (2 at 2.31, 2 at 2.37 and 2 at 2.38 Å) [NaO₆ octahedron, angles 84 to 96°]. Na2 has 6 O (2 at 2.35, 2 at 2.46 and 2 at 2.61 Å). V has 4 O at 1.62 to 1.80 Å [VO₄ tetrahedron, uneven bonds, angles 105 to 111°]. O1 has 1 V at 1.64 Å and 3 Na (1 at 2.35, 1 at 2.37 and 1 at 2.38 Å). O2 has 1 V at 1.62 Å and 2 Na at 2.31 and 2.46 Å. O3 has 2 V at 1.79 and 1.80 Å (141° apart) and 1 Na at 2.61 Å. The shortest Na–V distance is 3.17 Å, Na–Na 3.37 Å and V–V 3.38 Å.", "DFT ends in this structure both from the starting structure and from a learned potential's guess. Those two relaxations were in r²SCAN, from whose result r²SCANh went on.", "Formation energy: −2.509 eV per atom, from bcc Na (space group Im-3m), bcc V (space group Im-3m) and O₂ molecules.", "Magnetism: no moments.", "r²SCAN had relaxed the crystal to 13.84 Å³ per atom.", "The first relaxation, in r²SCAN, raised the starting structure's symmetry, so r²SCANh began with the higher symmetry.", "Band gap (r²SCANh): 4.59 eV, indirect, from Γ to a point near k = (0.67, 0.01, −0.18). The least direct gap is 4.62 eV, at a point near k = (0.17, 0, −0.21). On this structure r²SCAN's gap is 3.69 eV, and its least direct gap is 3.72 eV. Here k is in the reciprocal axes of the conventional cell."]}, "run_times": {"this_calculation": ["r²SCAN single point, 3 runs (20 atoms): from 5 s (12 k-points) to 23 s (36 k-points, spin-polarised) on 4 vCPUs, summing to 48 s.", "r²SCAN single point (20 atoms, 144 k-points): 8 s on 16 vCPUs (AMD EPYC).", "r²SCAN relaxation (20 atoms, 36 k-points, 9 steps): 34 s on 4 vCPUs (Intel Xeon 6975P-C).", "r²SCAN relaxation, 2 runs (20 atoms): 5 s (30 k-points, 5 steps) and 6 s (144 k-points, 2 steps) on 16 vCPUs (AMD EPYC).", "r²SCANh relaxation (20 atoms, 12 k-points, 5 steps): 24 s on 16 vCPUs (AMD EPYC).", "r²SCAN single point with band energies, 3 runs (20 atoms, 36 k-points): from 7 s (bands at 49 k-points) to 9 s (bands at 34 k-points) on 16 vCPUs, summing to 24 s.", "r²SCANh single point with band energies (20 atoms, 24 k-points, bands at 4 k-points): 18 s on 16 vCPUs (AMD EPYC).", "Together these used 28 vCPU-minutes."]}}